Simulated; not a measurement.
{"formula": "CaICl", "space_group": "Pnma", "property": "relaxed structure and formation energy", "method": {"name": "r²SCAN+rVV10", "program": "dft", "known_error": "On layered crystals in our tests, it missed measured formation enthalpies by 0.08 eV per atom and volumes by 1.9% on average. Its competing phases and elements may have used any of our builds. Put on one zero, their energies agreed within 0.13 meV per atom in nine of ten, but about one magnetic run in fifty ended in another state."}, "notes": ["A learned potential took the relaxation's first steps, and DFT finished it. No distortion of lower symmetry was looked for, except any that an order of spins or orbitals brings, so the crystal may be unstable against one.", "The values with spin–orbit coupling rest on a further run, with no atom moved. All the others leave it out.", "The hull is built from a list of measured and predicted phases of these elements, in the same method. Most of those were relaxed by a learned potential and then loosely by DFT, which in a few left the potential's cell as it was.", "The formation energy is relative to fcc Ca, solid I₂ and Cl₂ molecules.", "The gap of a halide in r²SCAN+rVV10 is typically 25 to 35% too narrow, by our tests.", "With spin–orbit coupling a gap in r²SCAN+rVV10 is usually too narrow, so it needn't be nearer the real one than the gap without."], "structure": {"cell": {"a": 7.325, "b": 4.313, "c": 12.986}, "sites": [["Ca", "4c", 0.2375, 0.25, 0.0027], ["I", "4c", 0.0849, 0.25, 0.3583], ["Cl", "4c", 0.4133, 0.25, 0.6014]], "relaxed_in": "r²SCAN+rVV10", "before_relaxation": {"source": "a calculated one from the Alexandria database", "space_group": "Pnma", "cell": {"a": 7.482, "b": 4.349, "c": 14.435}, "sites": [["Ca", "4c", 0.2371, 0.25, 0.0014], ["I", "4c", 0.0817, 0.25, 0.3726], ["Cl", "4c", 0.4133, 0.25, 0.5913]]}}, "values": {"formation_energy_eV_per_atom": -2.308, "energy_above_hull_meV_per_atom": 21, "cohesive_energy_eV_per_atom": 3.97, "band_gap_eV": 4.6, "gap_is_direct": true, "least_direct_gap_eV": 4.6, "density_g_per_cm3": 3.28, "volume_Å3_per_atom": 34.19, "magnetic_order": "none", "formation_energy_with_spin_orbit_eV_per_atom": -2.298, "band_gap_with_spin_orbit_eV": 4.34, "least_direct_gap_with_spin_orbit_eV": 4.35, "dimensions_of_bonding": 2, "is_polar": false, "nearest_neighbours_Å": {"Ca–Cl": 2.73, "Ca–I": 3.12}, "neighbours": {"Ca": "3 Cl (1 at 2.73 and 2 at 2.74 Å) and 3 I (1 at 3.12 and 2 at 3.14 Å) [CaCl₃I₃ octahedron, angles 83 to 104°]", "I": "3 Ca (1 at 3.12 and 2 at 3.14 Å)", "Cl": "3 Ca (1 at 2.73 and 2 at 2.74 Å)"}, "lowest_mixture_of_other_formulas": [{"formula": "CaI2", "space_group": "P-3m1", "share_of_atoms": 0.5, "formation_energy_eV_per_atom": -1.849, "structure_is_from": "the Materials Project"}, {"formula": "CaCl2", "space_group": "Pbca", "share_of_atoms": 0.5, "formation_energy_eV_per_atom": -2.808, "structure_is_by_analogy": true}], "energy_above_that_mixture_meV_per_atom": 21}, "notes_on_the_results": {"notes": ["Through its 3 I and 3 Cl, Ca shares edges with 6 Ca.", "The strongest bonds, judged by their lengths, form layers, and the shortest contact between those is I–Cl at 3.97 Å.", "The CaCl₂ in the mixture lies 10 meV per atom below a measured form, which is in space group Pnnm (COD 1011280).", "Another structure of this formula, one from Alexandria in space group C2/m, is level with the crystal, and has nearly the same volume.", "No moments survive from a start with parallel spins.", "The band gap is direct, at Γ. The conduction bands are as low at a point near k = (0.5, 0.47, 0.08), to within 0.01 eV. Here k is in the reciprocal axes of the conventional cell."]}, "run_times": {"relaxation_and_ground_state": ["The learned potential PET-MAD, first guess at the structure, which DFT may not use (12 atoms): 9 s on 4 vCPUs (AMD EPYC).", "r²SCAN+rVV10 single point, 2 runs (12 atoms): 8 s (16 k-points) and 31 s (30 k-points, spin-polarised) on 4 vCPUs (Intel Xeon).", "r²SCAN+rVV10 relaxation, 2 runs (12 atoms): 6 s (30 k-points, 6 steps) and 9 s (135 k-points, 2 steps) on 16 vCPUs.", "r²SCAN+rVV10 single point with band energies (12 atoms, 24 k-points, bands at 48 k-points): 14 s on 16 vCPUs (Intel Xeon).", "r²SCAN+rVV10 single point with band energies, 2 runs (12 atoms, 24 k-points): 15 s (bands at 8 k-points) and 16 s (bands at 7 k-points) on 4 vCPUs (Intel Xeon).", "r²SCAN+rVV10+SOC single point with band energies, 3 runs (12 atoms, 16 k-points): from 14 s (with a search for the band edges over many further k-points) to 20 s (bands at 11 k-points) on 16 vCPUs (Intel Xeon), summing to 51 s.", "Together these used 27 vCPU-minutes."]}}